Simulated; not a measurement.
{"formula": "CsAgCl4", "space_group": "C2/c", "property": "band gap", "method": {"name": "HSE06, without phonons or spin–orbit coupling, but for the values that name the coupling", "program": "dft", "known_error": "In our one test on a compound with trivalent Cu, Ag or Au, the mixed-valent AgO, HSE06's gap was a few tenths of an eV narrower than the measured one, though it often overstates other metals' gaps between d levels."}, "notes": ["HSE06's band edges were sought on its k-mesh, at points where the ground state's bands lie at or near their edges, and where its own levels pointed to a narrower gap. So a place that symmetry doesn't fix is usually taken from those bands, and is only rough.", "Coordinates of k are in the reciprocal axes of the conventional cell."], "caution": "The crystal's structure or ground state is in some doubt; see the notes after the results.", "structure": {"cell": {"a": 14.212, "b": 6.265, "c": 8.147, "beta": 104.8}, "sites": [["Cs", "4e", 0, 0.1506, 0.25], ["Ag", "4c", 0.25, 0.25, 0], ["Cl", "8f", 0.0893, 0.358, 0.9219], ["Cl", "8f", 0.2044, 0.0525, 0.6265]], "relaxed_in": "r²SCAN+rVV10", "starting_structure": "a calculated one, made by putting other elements into a structure from the Materials Project or the Crystallography Open Database and relaxing it with the learned potential PET-OMat"}, "values": {"band_gap_eV": 2.13, "gap_type": "indirect", "valence_top_at": "zone-boundary point k = (0.5, 0.5, −0.5)", "conduction_bottom_at": "near k = (0, 0.47, 0)", "least_direct_gap_eV": 2.19, "least_direct_gap_at": "near k = (0.04, 0.54, −0.04)", "band_gap_with_spin_orbit_eV": 2.12}, "ground_state": {"method": "r²SCAN+rVV10", "program": "dft", "energy_above_hull_meV_per_atom": 55, "band_gap_eV": 1.22, "magnetic_order": "none"}, "notes_on_the_results": {"notes": ["The gap with spin–orbit coupling is HSE06's, less the 0.01 eV that the coupling takes from the gap in r²SCAN on this structure.", "In hindsight, the test on AgO probably shows no error of HSE06's.", "The remaining notes are on the crystal's structure and ground state.", "The crystal's relaxation moved far from the starting structure."]}, "run_times": {"this_property": ["HSE06 single point with band energies (12 atoms, 48 k-points, bands at 8 k-points): 74 s on 16 vCPUs (Intel Xeon).", "r²SCAN single point, 2 runs (12 atoms): 9 s (30 k-points) and 13 s (120 k-points) on 4 vCPUs (Intel Xeon 6975P-C).", "r²SCAN single point with band energies, 3 runs (12 atoms, 30 k-points): from 11 s (bands at 15 k-points) to 26 s (bands at 46 k-points) on 4 vCPUs (Intel Xeon), summing to 53 s.", "r²SCAN+SOC single point with band energies (12 atoms, 30 k-points, with a search for the band edges over many further k-points): 27 s on 16 vCPUs (Intel Xeon).", "Together these used 32 vCPU-minutes.", "Of these, the runs added for a study of the band edges with spin–orbit coupling (methods run: r²SCAN, r²SCAN+SOC) used 12 vCPU-minutes.", "A calculation may also rest on runs that weren't added for it."]}}